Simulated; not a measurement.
{"series": "H₂ molecules in amorphous In–Ga–Zn oxide (In:Ga:Zn = 1:1:2)", "what_changes": "the site", "about": "These values are gathered from the members' own records, and the series may have further members that aren't given here. A pair of members is compared in the methods that have both. The methods disagree on it if two put it in opposite orders, each by more than any stated margin, and it's otherwise too close to tell if one is within that margin. Signs are counted likewise. A percentage is null where the mean size is within the margin. Agreement between methods doesn't show that they're right.", "quantities": [{"quantity": "the formation energy at charge 0, where H₂ stays whole, in eV", "methods_and_checks": ["Plane-wave PAW DFT, in periodic amorphous cells of about 72 metal atoms that a learned potential quenched and r²SCAN relaxed. r²SCAN found the structures, and the hybrids are single points there. DD-PBE0 has 1/ε∞ of exact exchange, and HISS is a double range-separated hybrid. \"HSE06, relaxed\" is no single point, but has each structure converged again in HSE06. At each charge DFT relaxed starting structures about the site, and for a full shell that stayed there a learned potential proposed more. The lowest form at the site was taken, which needn't be the lowest in the cell. Where hops were searched, it then settled, step by step, into any lower minimum that it reaches with its electrons kept, either over less than 0.2 eV or, if that minimum is no hop away, by a way no higher than its lowest hop. Values are for the settled form unless they say otherwise. Only intact H₂ was searched, and a split pair may lie lower. Its turning is treated as a harmonic vibration, which is crude in a wide void. A formation energy has the Fermi level at the conduction edge, counts O from ½O₂ and H from ½H₂ at rest, and has Kumagai and Oba's correction for a charge's images. A level (q/q′) is the Fermi level at which those charges tie. Levels are counted from the same method's conduction edge in the perfect cell, with its atoms at rest, so a negative one is in the gap and a positive one in the band. A site that has no such form, as one that traps nothing, has no value. From each method's conduction edge, 29 levels lay on average 0.57 eV higher in r²SCAN than in the RPA with G₀W₀'s edge, and 0.40 higher in HSE06 (19 and 14% of G₀W₀'s gap). DD-PBE0's and HISS's differed from the RPA's by 2 and 5% of it (root mean squares), though their gaps are 17% wider. In a larger sample r²SCAN's offset from the RPA was about 60% greater in Ga₂O₃ than in In-rich films, and HSE06's 35% (from seven and eight levels), so both probably understate a fall in levels with Ga. Shallow forms may ionise in a larger cell, and are commonest in films with little Ga. We found no measured energy of H₂ in such a film, so that is unchecked. In crystalline ZnO, r²SCAN's harmonic H–H stretch was 1.4% under the one that measured lines imply."], "members": [{"member": "cell 1, site 152", "r²SCAN": 0.05, "HSE06": 0.17, "DD-PBE0": 0.15, "HISS": 0.11, "HSE06, relaxed": 0.16}, {"member": "cell 3, site 75", "r²SCAN": 0.29, "HSE06": 0.36, "DD-PBE0": 0.33, "HISS": 0.23, "HSE06, relaxed": 0.37}, {"member": "cell 4, site 75", "r²SCAN": 0.13, "HSE06": 0.25, "DD-PBE0": 0.25, "HISS": 0.25, "HSE06, relaxed": 0.24}, {"member": "cell 5, site 123", "r²SCAN": -0.05, "HSE06": 0.04, "DD-PBE0": 0.03, "HISS": 0.0, "HSE06, relaxed": 0.04}, {"member": "cell 6, site 84", "r²SCAN": -0.05, "HSE06": 0.03, "DD-PBE0": 0.02, "HISS": -0.03, "HSE06, relaxed": 0.03}, {"member": "cell 7, site 97", "r²SCAN": 0.11, "HSE06": 0.21, "DD-PBE0": 0.19, "HISS": 0.13, "HSE06, relaxed": 0.21}, {"member": "cell 8, site 100", "r²SCAN": 0.33, "HSE06": 0.44, "DD-PBE0": 0.42, "HISS": 0.37, "HSE06, relaxed": 0.44}], "agreement": {"margin": 0.05, "all methods": {"on_each_member's_sign": {"agree": 4, "disagree": 0, "too_close_to_tell": 3}, "on_each_pair's_order": {"agree": 16, "disagree": 0, "too_close_to_tell": 5}}, "HSE06 against r²SCAN": {"on_each_member's_sign": {"agree": 4, "disagree": 0, "too_close_to_tell": 3}, "on_each_pair's_order": {"agree": 17, "disagree": 0, "too_close_to_tell": 4}, "mean_difference": 0.0986, "mean_absolute_difference_as_percent_of_the_mean_size": 68.3, "mean_absolute_difference_in_changes_between_members_as_percent_of_their_mean_size": 13.2}, "DD-PBE0 against r²SCAN": {"on_each_member's_sign": {"agree": 4, "disagree": 0, "too_close_to_tell": 3}, "on_each_pair's_order": {"agree": 17, "disagree": 0, "too_close_to_tell": 4}, "mean_difference": 0.0829, "mean_absolute_difference_as_percent_of_the_mean_size": 57.4, "mean_absolute_difference_in_changes_between_members_as_percent_of_their_mean_size": 16.3}, "HISS against r²SCAN": {"on_each_member's_sign": {"agree": 4, "disagree": 0, "too_close_to_tell": 3}, "on_each_pair's_order": {"agree": 16, "disagree": 0, "too_close_to_tell": 5}, "mean_difference": 0.0357, "mean_absolute_difference_as_percent_of_the_mean_size": 36.6, "mean_absolute_difference_in_changes_between_members_as_percent_of_their_mean_size": 34.2}, "HSE06, relaxed against r²SCAN": {"on_each_member's_sign": {"agree": 4, "disagree": 0, "too_close_to_tell": 3}, "on_each_pair's_order": {"agree": 17, "disagree": 0, "too_close_to_tell": 4}, "mean_difference": 0.0971, "mean_absolute_difference_as_percent_of_the_mean_size": 67.3, "mean_absolute_difference_in_changes_between_members_as_percent_of_their_mean_size": 8.9}}}, {"quantity": "the barrier of the lowest hop found at charge 0 (from H₂ to one H on metal and a hydroxyl), in eV", "methods_and_checks": ["Plane-wave PAW DFT, in periodic amorphous cells of about 72 metal atoms that a learned potential quenched and r²SCAN relaxed. r²SCAN found the structures, and the hybrids are single points there. DD-PBE0 has 1/ε∞ of exact exchange, and HISS is a double range-separated hybrid. \"HSE06, relaxed\" is no single point, but has each structure converged again in HSE06. At each charge DFT relaxed starting structures about the site, and for a full shell that stayed there a learned potential proposed more. The lowest form at the site was taken, which needn't be the lowest in the cell. Where hops were searched, it then settled, step by step, into any lower minimum that it reaches with its electrons kept, either over less than 0.2 eV or, if that minimum is no hop away, by a way no higher than its lowest hop. Values are for the settled form unless they say otherwise. Only intact H₂ was searched, and a split pair may lie lower. Its turning is treated as a harmonic vibration, which is crude in a wide void. A hop moves an O or H by over 1.5 Å to another site, or changes what an H is bonded to. It keeps any trapped electrons at every minimum and saddle on its way, and in r²SCAN has a barrier back of at least 0.15 eV. Its barrier is r²SCAN's highest saddle over the start, with no zero-point energy or correction for images. Where it has several, those within 0.1 eV of that one were tested too, and some lower ones, as where its prefactor is large. Its rate adds the waiting time over any of them that lengthens the wait by a quarter or more in some method. An untested one may still be the slowest. A rate is along that one way, and counts no time in any minimum but the start. A hop's end may fall further. A single hop may be undone, so these aren't the activation energies of diffusion. A hop is a site's lowest of its sort in r²SCAN, even where the defect would sooner ionise. A site has no value where none of that sort was converged, and may have none where its search suggests a lower one, so those that have one needn't be typical. Nor has it one in a method in which the hop is shallow, with a filled level at its start or a counted saddle over the conduction edge or within 0.3 eV of it. Against the RPA at the same structures, 36 barriers of defects with H were on average 12% lower in r²SCAN, and 7 to 8% in HSE06 and DD-PBE0, while HISS's scattered by 12%. For 24 of bare vacancies, the root mean square difference was 5% in HSE06 and DD-PBE0, 10% in r²SCAN and 14% in HISS. Converged again in cells eight times as large, in r²SCAN at the lower cutoff, 61 barriers moved by 0.10 eV (root mean square; 12% of their mean), and most where the defect rearranges the film widely. Nine more had saddles whose filled level lay over r²SCAN's conduction edge or within 0.3 eV of it, and at least four of those ionised. Even with their electrons kept at the defect, the nine fell by 25% on average (17% in HSE06 at those structures), and two by over 75%. We found no measured barrier or rate that is known to be this defect's, so these values are unchecked. Models of films' anneals and transistors' drift that were built on like calculations have missed their tests against measurements."], "members": [{"member": "cell 1, site 152", "r²SCAN": 0.66, "HSE06": 0.62, "DD-PBE0": 0.61, "HISS": 0.61, "HSE06, relaxed": 0.64}, {"member": "cell 3, site 75", "r²SCAN": 0.4, "HSE06": 0.41, "DD-PBE0": 0.43, "HISS": 0.51, "HSE06, relaxed": 0.42}, {"member": "cell 4, site 75", "r²SCAN": 0.5, "HSE06": 0.54, "DD-PBE0": 0.55, "HISS": 0.68, "HSE06, relaxed": 0.54}, {"member": "cell 5, site 123", "r²SCAN": 0.49, "HSE06": 0.5, "DD-PBE0": 0.5, "HISS": 0.52, "HSE06, relaxed": 0.5}, {"member": "cell 6, site 84", "r²SCAN": 0.56, "HSE06": 0.57, "DD-PBE0": 0.57, "HISS": 0.61, "HSE06, relaxed": 0.56}, {"member": "cell 7, site 97", "r²SCAN": 0.42, "HSE06": 0.41, "DD-PBE0": 0.42, "HISS": 0.49, "HSE06, relaxed": 0.42}, {"member": "cell 8, site 100", "r²SCAN": 0.47, "HSE06": 0.5, "DD-PBE0": 0.52, "HISS": 0.59, "HSE06, relaxed": 0.5}], "agreement": {"margin": 0.05, "all methods": {"on_each_member's_sign": {"agree": 7, "disagree": 0}, "on_each_pair's_order": {"agree": 9, "disagree": 2, "too_close_to_tell": 10}}, "HSE06 against r²SCAN": {"on_each_member's_sign": {"agree": 7, "disagree": 0}, "on_each_pair's_order": {"agree": 14, "disagree": 0, "too_close_to_tell": 7}, "mean_difference": 0.00714, "mean_absolute_difference_as_percent_of_the_mean_size": 4.3, "mean_absolute_difference_in_changes_between_members_as_percent_of_their_mean_size": 29.4}, "DD-PBE0 against r²SCAN": {"on_each_member's_sign": {"agree": 7, "disagree": 0}, "on_each_pair's_order": {"agree": 13, "disagree": 0, "too_close_to_tell": 8}, "mean_difference": 0.0143, "mean_absolute_difference_as_percent_of_the_mean_size": 5.7, "mean_absolute_difference_in_changes_between_members_as_percent_of_their_mean_size": 38.5}, "HISS against r²SCAN": {"on_each_member's_sign": {"agree": 7, "disagree": 0}, "on_each_pair's_order": {"agree": 9, "disagree": 2, "too_close_to_tell": 10}, "mean_difference": 0.0729, "mean_absolute_difference_as_percent_of_the_mean_size": 17.4, "mean_absolute_difference_in_changes_between_members_as_percent_of_their_mean_size": 85.3}, "HSE06, relaxed against r²SCAN": {"on_each_member's_sign": {"agree": 7, "disagree": 0}, "on_each_pair's_order": {"agree": 15, "disagree": 0, "too_close_to_tell": 6}, "mean_difference": 0.0114, "mean_absolute_difference_as_percent_of_the_mean_size": 3.4, "mean_absolute_difference_in_changes_between_members_as_percent_of_their_mean_size": 23.9}}}, {"quantity": "the barrier of the lowest hop found at charge 0 (H₂ moves to another place), in eV", "methods_and_checks": ["Plane-wave PAW DFT, in periodic amorphous cells of about 72 metal atoms that a learned potential quenched and r²SCAN relaxed. r²SCAN found the structures, and the hybrids are single points there. DD-PBE0 has 1/ε∞ of exact exchange, and HISS is a double range-separated hybrid. \"HSE06, relaxed\" is no single point, but has each structure converged again in HSE06. At each charge DFT relaxed starting structures about the site, and for a full shell that stayed there a learned potential proposed more. The lowest form at the site was taken, which needn't be the lowest in the cell. Where hops were searched, it then settled, step by step, into any lower minimum that it reaches with its electrons kept, either over less than 0.2 eV or, if that minimum is no hop away, by a way no higher than its lowest hop. Values are for the settled form unless they say otherwise. Only intact H₂ was searched, and a split pair may lie lower. Its turning is treated as a harmonic vibration, which is crude in a wide void. A hop moves an O or H by over 1.5 Å to another site, or changes what an H is bonded to. It keeps any trapped electrons at every minimum and saddle on its way, and in r²SCAN has a barrier back of at least 0.15 eV. Its barrier is r²SCAN's highest saddle over the start, with no zero-point energy or correction for images. Where it has several, those within 0.1 eV of that one were tested too, and some lower ones, as where its prefactor is large. Its rate adds the waiting time over any of them that lengthens the wait by a quarter or more in some method. An untested one may still be the slowest. A rate is along that one way, and counts no time in any minimum but the start. A hop's end may fall further. A single hop may be undone, so these aren't the activation energies of diffusion. A hop is a site's lowest of its sort in r²SCAN, even where the defect would sooner ionise. A site has no value where none of that sort was converged, and may have none where its search suggests a lower one, so those that have one needn't be typical. Nor has it one in a method in which the hop is shallow, with a filled level at its start or a counted saddle over the conduction edge or within 0.3 eV of it. Against the RPA at the same structures, 36 barriers of defects with H were on average 12% lower in r²SCAN, and 7 to 8% in HSE06 and DD-PBE0, while HISS's scattered by 12%. For 24 of bare vacancies, the root mean square difference was 5% in HSE06 and DD-PBE0, 10% in r²SCAN and 14% in HISS. Converged again in cells eight times as large, in r²SCAN at the lower cutoff, 61 barriers moved by 0.10 eV (root mean square; 12% of their mean), and most where the defect rearranges the film widely. Nine more had saddles whose filled level lay over r²SCAN's conduction edge or within 0.3 eV of it, and at least four of those ionised. Even with their electrons kept at the defect, the nine fell by 25% on average (17% in HSE06 at those structures), and two by over 75%. We found no measured barrier or rate that is known to be this defect's, so these values are unchecked. Models of films' anneals and transistors' drift that were built on like calculations have missed their tests against measurements."], "members": [{"member": "cell 1, site 152", "r²SCAN": 0.67, "HSE06": 0.68, "DD-PBE0": 0.68, "HISS": 0.72, "HSE06, relaxed": 0.68}, {"member": "cell 3, site 75", "r²SCAN": 1.0, "HSE06": 0.99, "DD-PBE0": 0.99, "HISS": 1.0, "HSE06, relaxed": 0.99}, {"member": "cell 4, site 75", "r²SCAN": 0.39, "HSE06": 0.4, "DD-PBE0": 0.39, "HISS": 0.4, "HSE06, relaxed": 0.41}, {"member": "cell 5, site 123", "r²SCAN": 1.2, "HSE06": 1.25, "DD-PBE0": 1.26, "HISS": 1.34, "HSE06, relaxed": 1.24}, {"member": "cell 6, site 84", "r²SCAN": 1.03, "HSE06": 1.08, "DD-PBE0": 1.09, "HISS": 1.14, "HSE06, relaxed": 1.08}, {"member": "cell 7, site 97", "r²SCAN": 0.33, "HSE06": 0.37, "DD-PBE0": 0.37, "HISS": 0.37, "HSE06, relaxed": 0.37}, {"member": "cell 8, site 100", "r²SCAN": 1.57, "HSE06": 1.52, "DD-PBE0": 1.52, "HISS": 1.57, "HSE06, relaxed": 1.53}], "agreement": {"margin": 0.05, "all methods": {"on_each_member's_sign": {"agree": 7, "disagree": 0}, "on_each_pair's_order": {"agree": 19, "disagree": 0, "too_close_to_tell": 2}}, "HSE06 against r²SCAN": {"on_each_member's_sign": {"agree": 7, "disagree": 0}, "on_each_pair's_order": {"agree": 19, "disagree": 0, "too_close_to_tell": 2}, "mean_difference": 0.0143, "mean_absolute_difference_as_percent_of_the_mean_size": 3.6, "mean_absolute_difference_in_changes_between_members_as_percent_of_their_mean_size": 7.9}, "DD-PBE0 against r²SCAN": {"on_each_member's_sign": {"agree": 7, "disagree": 0}, "on_each_pair's_order": {"agree": 19, "disagree": 0, "too_close_to_tell": 2}, "mean_difference": 0.0157, "mean_absolute_difference_as_percent_of_the_mean_size": 3.7, "mean_absolute_difference_in_changes_between_members_as_percent_of_their_mean_size": 8.9}, "HISS against r²SCAN": {"on_each_member's_sign": {"agree": 7, "disagree": 0}, "on_each_pair's_order": {"agree": 19, "disagree": 0, "too_close_to_tell": 2}, "mean_difference": 0.05, "mean_absolute_difference_as_percent_of_the_mean_size": 5.7, "mean_absolute_difference_in_changes_between_members_as_percent_of_their_mean_size": 11.9}, "HSE06, relaxed against r²SCAN": {"on_each_member's_sign": {"agree": 7, "disagree": 0}, "on_each_pair's_order": {"agree": 19, "disagree": 0, "too_close_to_tell": 2}, "mean_difference": 0.0157, "mean_absolute_difference_as_percent_of_the_mean_size": 3.4, "mean_absolute_difference_in_changes_between_members_as_percent_of_their_mean_size": 7.0}}}]}